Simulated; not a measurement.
{"material": "amorphous Hf₆₀La₃₅Al₅ oxide", "family": "amorphous high-κ oxides", "design": {"base": "Hf", "second": "Al", "second_percent": 5, "third": "La", "third_percent": 35, "fourth": null, "fourth_percent": 0, "nitrogen": 0}, "nominal_atomic_percent": {"Al": 1.79, "Hf": 21.43, "La": 12.5, "O": 64.29}, "method": "One cell of this glass, which learned potentials quenched from the melt and DFT then relaxed. One cell's values scatter about the glass's. Springs kept the hot anions from pairing. So fast a quench leaves more disorder than a real glass has, and the composition may really crystallise or unmix. VASP then calculated the cells in r²SCAN+rVV10 at one k-point, without spin. A cell counts as relaxed if no force is over 0.15 eV/Å. A learned potential proposes how the ions follow a strain or a field, and directions in which it slides are pinned. That can leave one cell's modulus a fifth too high. The moduli are Voigt's averages, an upper bound. Neighbours are counted within 1.32 times the cation's usual distance to its three nearest anions, and their means are over the cations. The mean bond length averages each kind of bond's median. The formation energy is from the elements' crystals and molecules, whose runs had their own cutoff and k-meshes, with no correction. The electrons' responses are plain r²SCAN's. The spectrum is of independent electrons on a finer mesh, with the empty bands raised by HSE06's shift. Tauc's line is fitted where α is 30,000 to 200,000 per cm, and no gap is given where it ends well below the cells' lowest transitions. The index is at 633 nm, from ε∞ in a finite field, with that spectrum's dispersion.", "check_against_measurements": {"summary": "Against measurements on dense films and bulk glasses of oxides and oxynitrides, this method's mean error, and its root-mean-square error in a change, were: density 1% low and 5% (45 cases); Young's modulus 18% low and 21% (29 cases); index 1% high and 3% (34 cases); dielectric constant κ 3% low and 37% (76 cases); Tauc gap 13% low and 23% (31 cases, and 1 with no value). Over amorphous materials of all sorts, they were 1% high and 2% for 50 bond lengths, and 1% high and 13% for 53 coordination numbers. No formation energy or thermal conductivity was compared.", "properties": {"density": {"bar": "met", "least_change_taken_as_resolved": "12%"}, "Young's modulus": {"bar": "missed, with an error in a change of 21% (23% among films), against a bar of 11% and 64% for predicting no change", "least_change_taken_as_resolved": "26%"}, "refractive index": {"bar": "missed, with an error in a change of 4.1% among films, against a bar of 3.5% and 19% for predicting no change", "least_change_taken_as_resolved": "7%"}, "dielectric constant κ": {"bar": "missed, with an error in a change of 37% (45% among films), against a bar of 15% and 90% for predicting no change", "least_change_taken_as_resolved": "57%"}, "Tauc gap": {"bar": "missed, with an error in a change of 23%, against a bar of 9% and 39% for predicting no change", "least_change_taken_as_resolved": "26%"}, "mean bond length": {"bar": "missed, with an error in a change of 2.7% among films, against a bar of 2% and 22% for predicting no change", "least_change_taken_as_resolved": "4%"}, "mean coordination number": {"bar": "missed, with an error in a change of 13% (15% among films), against a bar of 10% and 69% for predicting no change", "least_change_taken_as_resolved": "17%"}}}, "known_limit": "In the comparison with measurements, five of nine films with much La or Zr had a calculated κ of 1.6 to 1.8 times the measured one, though two of LaLuO₃ had a third too little. So a rise in κ that comes from adding either may not be real.", "atoms_in_the_cell": {"Al": 1, "Hf": 21, "La": 13, "O": 63}, "density_g_per_cm3": 8.209, "youngs_modulus_gpa": 115.312, "mean_coordination": 6.857, "mean_bond_length_angstrom": 2.262, "formation_energy_ev_per_atom": -3.753, "bulk_modulus_gpa": 110.4, "shear_modulus_gpa": 43.484, "failures": [], "structure_from_the_learned_potential": {"cubic_cell_side_angstrom": 11.037, "positions_angstrom": {"Al": [[3.572, 3.706, 4.138]], "Hf": [[9.861, 5.94, 2.499], [0.655, 5.697, 5.35], [10.29, 9.019, 3.422], [5.608, 4.763, 6.191], [9.555, 3.769, 10.516], [10.745, 2.155, 6.795], [10.18, 9.156, 7.38], [4.527, 0.79, 9.999], [3.323, 6.748, 7.049], [4.883, 8.154, 10.744], [7.919, 7.127, 8.734], [0.026, 5.937, 8.412], [8.323, 0.705, 8.774], [2.0, 9.215, 1.811], [9.454, 1.079, 1.626], [3.923, 2.963, 1.165], [2.25, 8.778, 9.253], [7.127, 7.37, 1.586], [5.373, 1.493, 6.315], [6.904, 2.206, 0.372], [8.403, 4.064, 7.2]], "La": [[1.789, 5.717, 0.465], [5.468, 9.383, 7.343], [7.739, 7.287, 4.968], [4.037, 6.826, 3.366], [8.497, 0.333, 5.182], [0.855, 2.552, 3.385], [5.538, 10.72, 2.857], [2.724, 3.396, 8.528], [2.092, 10.278, 5.405], [5.596, 4.974, 9.826], [0.635, 0.842, 10.164], [10.087, 8.492, 10.986], [7.562, 3.374, 3.505]], "O": [[4.999, 4.848, 4.222], [10.626, 9.57, 5.428], [6.151, 7.762, 3.365], [0.192, 2.052, 1.091], [1.987, 4.206, 4.801], [2.374, 6.903, 5.165], [9.25, 10.085, 9.299], [5.825, 3.373, 1.697], [1.509, 9.815, 10.954], [6.624, 0.661, 9.931], [4.034, 9.82, 9.759], [6.14, 8.018, 9.12], [1.018, 10.151, 3.321], [7.577, 4.941, 5.415], [8.055, 8.458, 7.057], [2.768, 1.712, 10.581], [10.695, 4.621, 3.724], [10.116, 10.238, 1.567], [0.908, 1.351, 5.431], [7.915, 5.698, 2.714], [6.98, 5.636, 7.752], [7.442, 0.884, 1.872], [3.191, 7.806, 0.856], [8.375, 9.43, 3.975], [9.852, 7.661, 8.808], [10.262, 7.073, 4.227], [11.015, 7.196, 6.743], [3.325, 2.257, 3.073], [0.517, 4.29, 9.664], [3.614, 7.189, 9.184], [4.816, 0.933, 1.052], [6.534, 3.126, 7.125], [0.852, 9.795, 8.236], [9.671, 1.557, 3.51], [9.285, 2.611, 8.432], [5.55, 6.455, 0.664], [6.94, 0.275, 7.196], [3.365, 4.386, 10.658], [8.039, 7.173, 10.748], [10.347, 5.357, 0.661], [7.557, 3.792, 10.23], [4.334, 5.019, 7.734], [1.79, 5.456, 7.39], [1.07, 1.893, 8.205], [6.102, 9.075, 0.992], [1.031, 7.22, 9.785], [0.675, 7.729, 2.025], [4.267, 3.072, 5.755], [9.09, 1.523, 10.598], [5.166, 2.748, 10.311], [4.526, 10.777, 5.609], [8.962, 2.634, 5.806], [3.087, 4.647, 2.278], [3.538, 9.343, 3.106], [9.099, 7.849, 2.011], [3.074, 8.781, 7.255], [9.178, 5.238, 8.879], [8.678, 3.19, 1.387], [10.552, 4.458, 6.719], [4.242, 1.194, 8.045], [5.128, 6.956, 6.056], [9.77, 0.345, 7.191], [6.454, 1.427, 4.536]]}}, "structure_relaxed_by_dft": {"cubic_cell_side_angstrom": 11.005, "positions_angstrom": {"Al": [[3.563, 3.684, 4.114]], "Hf": [[9.866, 5.997, 2.499], [0.663, 5.71, 5.35], [10.227, 9.032, 3.43], [5.597, 4.726, 6.177], [9.561, 3.741, 10.526], [10.747, 2.184, 6.768], [10.145, 9.147, 7.366], [4.503, 0.746, 9.969], [3.344, 6.726, 7.037], [4.835, 8.093, 10.728], [7.89, 7.092, 8.706], [0.032, 5.922, 8.402], [8.317, 0.713, 8.738], [1.964, 9.17, 1.816], [9.411, 1.096, 1.62], [3.894, 2.917, 1.149], [2.227, 8.745, 9.215], [7.108, 7.35, 1.579], [5.374, 1.48, 6.275], [6.865, 2.146, 0.329], [8.378, 4.037, 7.219]], "La": [[1.776, 5.678, 0.475], [5.462, 9.416, 7.39], [7.676, 7.269, 4.97], [4.033, 6.814, 3.371], [8.504, 0.367, 5.177], [0.854, 2.606, 3.348], [5.567, 10.625, 2.881], [2.731, 3.388, 8.525], [2.1, 10.265, 5.423], [5.609, 4.944, 9.842], [0.607, 0.835, 10.114], [10.065, 8.467, 10.945], [7.484, 3.407, 3.455]], "O": [[5.025, 4.778, 4.18], [10.521, 9.586, 5.412], [6.126, 7.795, 3.352], [0.091, 2.209, 0.977], [1.996, 4.206, 4.815], [2.377, 6.912, 5.153], [9.263, 10.068, 9.276], [5.789, 3.384, 1.615], [1.498, 9.777, 10.917], [6.585, 0.598, 9.857], [4.008, 9.756, 9.756], [6.084, 7.927, 9.106], [1.019, 10.089, 3.352], [7.566, 4.926, 5.419], [7.994, 8.454, 7.055], [2.752, 1.679, 10.574], [10.706, 4.663, 3.705], [10.167, 10.253, 1.538], [0.913, 1.37, 5.386], [7.911, 5.73, 2.725], [6.961, 5.596, 7.733], [7.422, 0.885, 1.875], [3.147, 7.741, 0.888], [8.293, 9.473, 3.91], [9.812, 7.642, 8.773], [10.192, 7.102, 4.252], [0.004, 7.211, 6.738], [3.308, 2.212, 3.073], [0.555, 4.288, 9.643], [3.572, 7.139, 9.18], [4.844, 0.928, 1.032], [6.519, 3.088, 7.115], [0.871, 9.786, 8.172], [9.684, 1.581, 3.489], [9.32, 2.6, 8.44], [5.521, 6.418, 0.711], [6.954, 0.297, 7.15], [3.373, 4.359, 10.648], [8.004, 7.138, 10.718], [10.302, 5.37, 0.657], [7.548, 3.724, 10.149], [4.336, 5.003, 7.734], [1.792, 5.461, 7.366], [1.104, 1.868, 8.167], [6.076, 9.041, 0.962], [1.004, 7.211, 9.776], [0.638, 7.67, 2.04], [4.242, 3.056, 5.755], [8.995, 1.481, 10.577], [5.13, 2.705, 10.206], [4.565, 10.702, 5.545], [8.954, 2.634, 5.811], [3.033, 4.582, 2.302], [3.521, 9.298, 3.08], [9.063, 7.884, 1.998], [3.097, 8.755, 7.244], [9.159, 5.226, 8.866], [8.611, 3.189, 1.368], [10.537, 4.456, 6.716], [4.247, 1.056, 7.989], [5.131, 6.885, 6.002], [9.773, 0.368, 7.189], [6.44, 1.444, 4.505]]}}, "run_times": ["melt and quench on the learned potential PET-MAD-S 1.6 (with VASP's single points, to correct its pressure), 6 runs (98 to 101 atoms): 7,305 to 8,779 s each on 4 vCPUs (AMD EPYC).", "r²SCAN+rVV10 relaxation in VASP, 6 runs (98 to 101 atoms): 699 to 2,886 s each on 16 vCPUs (AMD EPYC, Intel Xeon).", "r²SCAN response to a field in VASP, 4 runs (98 to 101 atoms): 1,224 to 3,667 s each on 16 vCPUs (AMD EPYC, Intel Xeon).", "r²SCAN+rVV10 force constants in VASP, 4 runs (98 to 101 atoms): 1,050 to 1,510 s each on 16 vCPUs (AMD EPYC, Intel Xeon).", "r²SCAN+rVV10 elastic constants in VASP, 6 runs (98 to 101 atoms): 1,570 to 4,211 s each on 16 vCPUs (AMD EPYC, Intel Xeon).", "HSE06 levels in VASP, 4 runs (98 to 101 atoms): 353 to 701 s each on 16 vCPUs (AMD EPYC, Intel Xeon).", "r²SCAN optical spectrum in VASP, 4 runs (98 to 101 atoms): 927 to 1,440 s each on 16 vCPUs (AMD EPYC, Intel Xeon)."]}